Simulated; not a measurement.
{"formula": "BaAuSbTe3", "space_group": "P2_1/m", "property": "effective masses", "method": {"name": "r²SCAN+rVV10 without spin–orbit coupling or phonons, as the bare bands' conductivity masses, averaged over each edge's carriers at 300 K", "program": "The DFT code and BoltzTraP2 26.3.1", "known_error": "In our tests against HSE06 with spin–orbit coupling, r²SCAN's mean masses were 8% off for the electrons of 12 semiconductors and 13% off for the holes of nine, which were mostly too light."}, "notes": ["A carrier's mass is the harmonic mean over directions.", "The distance to the next band is the least at one k-point, among the states within 0.1 eV of the edge.", "Spin–orbit coupling on its heavy atoms can change the masses markedly.", "Coordinates of k are in the reciprocal axes of the conventional cell.", "The remaining notes are on the crystal's structure and ground state.", "The ground state's two gaps alone don't show whether spin–orbit coupling has inverted the bands.", "Without spin–orbit coupling, a narrow gap in r²SCAN+rVV10 of a compound of Sb, Te, Hg or Tl can be too wide as well as too narrow.", "With spin–orbit coupling a gap in r²SCAN+rVV10 is usually too narrow, unless the bands are inverted, so it needn't be nearer the real one than the gap without."], "caution": "Some of these results are doubtful; see the notes after them.", "values": {"electron_mass_mₑ": 0.28, "electron_masses_by_direction_mₑ": {"along b": 0.12, "at 5° from the normal to the bc plane": 0.44, "at 5° from c": 2.8}, "electron_density_of_states_mass_mₑ": 0.52, "effective_density_of_conduction_states_at_300_K_per_cm3": 9.4e+18, "conduction_bottom_at": "zone-boundary point k = (0.5, 0, 0)", "distance_to_the_next_conduction_band_eV": 0.31, "hole_mass_mₑ": 0.8, "hole_masses_by_direction_mₑ": {"along b": 0.29, "along a": 4.1, "normal to the ab plane": 22}, "hole_density_of_states_mass_mₑ": 2.5, "effective_density_of_valence_states_at_300_K_per_cm3": 9.7e+19, "valence_top_at": "Γ", "distance_to_the_next_valence_band_eV": 0.39}, "structure": {"cell": {"a": 9.136, "b": 4.484, "c": 9.882, "beta": 102.77}, "sites": [["Ba", "2e", 0.177, 0.25, 0.2611], ["Au", "2e", 0.0686, 0.25, 0.5811], ["Sb", "2e", 0.6643, 0.25, 0.1428], ["Te", "2e", 0.114, 0.25, 0.8793], ["Te", "2e", 0.5605, 0.25, 0.8323], ["Te", "2e", 0.7489, 0.25, 0.4644]], "relaxed_in": "r²SCAN+rVV10", "starting_structure": "a calculated one from the Alexandria database"}, "ground_state": {"method": "r²SCAN+rVV10", "program": "dft", "energy_above_hull_meV_per_atom": 65, "magnetic_order": "none"}, "notes_on_the_results": {"notes": ["With spin–orbit coupling the valence top is at a point near k = (0, 0, 0.33), so the holes' masses may differ from these."]}, "run_times": {"this_property": ["r²SCAN+rVV10 single point with band energies, 6 runs (12 atoms, 72 k-points): from 12 s (bands at 46 k-points) to 29 s (bands at 320 k-points) on 16 vCPUs (AMD EPYC), summing to 2.2 min.", "r²SCAN+rVV10 single point with band energies (12 atoms, 72 k-points, bands at 1 k-point): 14 s on 4 vCPUs (Intel Xeon).", "BoltzTraP2, band interpolation and Boltzmann transport (12 atoms, 4 bands, 668 irreducible k-points): 21 s on 4 vCPUs (AMD EPYC).", "Together these used 38 vCPU-minutes."]}}